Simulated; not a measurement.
{"formula": "C12H17ClN2OS", "space_group": "P-1", "property": "Bader charges", "method": {"name": "r²SCAN+rVV10, with Bader's analysis of the density", "program": "our DFT code", "known_error": "In our tests on over 100 crystals, our DFT code's and VASP's mean charges of an element differed by 0.01 e in the median, and by about 0.3 e at most, in perchlorates, where our DFT code's match a calculation with all the electrons."}, "notes": ["Sites are numbered by element in the order of the structure's list, and are given only where an element's atoms differ by 0.05 e or more.", "A Bader charge is not an oxidation state: in a salt it's usually smaller, and in an alloy it also counts how the atoms share the space.", "Our own script averages the atoms' charges, and gives any maximum of the density on a bond between two like atoms of a non-metal or metalloid to those atoms.", "The remaining notes are on the crystal's structure and ground state.", "In a crystal of molecules, the gap in r²SCAN+rVV10 was typically 35 to 45% narrower than by G₀W₀ in our tests."], "values": {"mean_charges_e": {"C": 0.18, "H": 0.13, "O": -1.23, "N": -1.32, "S": 0.22, "Cl": -0.76}, "charges_of_unlike_sites_e": {"C1": -0.1, "C2": 1.05, "C3": -0.03, "C4": 0.03, "C5": 0.0, "C6": 0.01, "C7": 0.33, "C8": 0.01, "C9": 0.0, "C10": 0.53, "C11": 0.35, "C12": -0.02, "H1": 0.07, "H2": 0.51, "H3": 0.09, "H4": 0.06, "H5": 0.03, "H6": 0.06, "H7": 0.05, "H8": 0.05, "H9": 0.62, "H10": 0.06, "H11": 0.01, "H12": 0.01, "H13": 0.04, "H14": 0.05, "H15": 0.05, "H16": 0.04, "H17": 0.49}, "mean_basin_volumes_Å3": {"C": 9.0, "H": 6.0, "O": 15.2, "N": 13.1, "S": 26.4, "Cl": 35.3}}, "structure": {"cell": {"a": 6.782, "b": 7.869, "c": 12.895, "alpha": 73.83, "beta": 85.57, "gamma": 71.75}, "sites": [["C", "2i", 0.1004, 0.2373, 0.4629], ["C", "2i", 0.0936, 0.4654, 0.7105], ["C", "2i", 0.2315, 0.9579, 0.7497], ["C", "2i", 0.2789, 0.3072, 0.4117], ["C", "2i", 0.2512, 0.0944, 0.0485], ["C", "2i", 0.2444, 0.0047, 0.8534], ["C", "2i", 0.2424, 0.1828, 0.8544], ["C", "2i", 0.2464, 0.229, 0.9514], ["C", "2i", 0.2548, 0.8723, 0.9515], ["C", "2i", 0.2587, 0.9159, 0.0484], ["C", "2i", 0.2724, 0.348, 0.2898], ["C", "2i", 0.2555, 0.4167, 0.9512], ["H", "2i", 0.0846, 0.2336, 0.5481], ["H", "2i", 0.1199, 0.6155, 0.1887], ["H", "2i", 0.1204, 0.099, 0.454], ["H", "2i", 0.0795, 0.0345, 0.7108], ["H", "2i", 0.1167, 0.5277, 0.9145], ["H", "2i", 0.278, 0.4319, 0.4337], ["H", "2i", 0.2569, 0.1261, 0.1246], ["H", "2i", 0.2581, 0.7332, 0.9534], ["H", "2i", 0.282, 0.8184, 0.2065], ["H", "2i", 0.2708, 0.2244, 0.2669], ["H", "2i", 0.2498, 0.8104, 0.7646], ["H", "2i", 0.2709, 0.4236, 0.0335], ["H", "2i", 0.3501, -0.0075, 0.6927], ["H", "2i", 0.4074, 0.3881, 0.2536], ["H", "2i", 0.4236, 0.1995, 0.4434], ["H", "2i", 0.3894, 0.445, 0.9051], ["H", "2i", 0.3822, 0.2842, 0.708], ["O", "2i", 0.2722, 0.778, 0.1407], ["N", "2i", 0.0912, 0.5046, 0.2443], ["N", "2i", 0.2502, 0.315, 0.7537], ["S", "2i", 0.155, 0.6154, 0.5954], ["Cl", "2i", 0.3225, 0.8348, 0.3544]], "relaxed_in": "r²SCAN+rVV10", "starting_structure": "a measured one from the Crystallography Open Database"}, "ground_state": {"method": "r²SCAN+rVV10", "program": "our DFT code", "energy_above_hull_meV_per_atom": 142, "magnetic_order": "none"}, "run_times": {"this_property": ["Our DFT code, r²SCAN+rVV10 single point with Bader charges (68 atoms, 90 k-points): 46 s on 16 vCPUs (Intel Xeon)."]}}